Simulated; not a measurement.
{"material": "amorphous SiO₂/largely crystalline HfO₂ with an oxide layer of 75% Ce and 25% Dy", "family": "dipole layers between amorphous silica and largely crystalline hafnia", "design": {"dopant": "Ce", "codopant": "Dy", "share": 25}, "added_cations_1e14_per_cm2": {"Ce": 5.44, "Dy": 1.81}, "method": "Learned potentials made this structure. NEP89 quenched the two films, and PET-MAD relaxed them, and then, with every mass set to 25 u, melted the middle of the stack at 5000 K, held it at 3200 K for 4.5 ps, cooled it to 1400 K in 9 ps and then to 100 K, and relaxed it. r²SCAN in our DFT code at 500 eV (PAW, Γ point, dipole correction) then relaxed it for up to 12 steps, towards 0.12 eV/Å. Atoms tagged 0 stayed where the potentials put them, and those tagged 2 moved as one body. The undoped stacks' and crystalline oxides' values were calculated beforehand in our DFT code, with the same PAW files. A threshold shift is the vacuum step of a blank, which is the same stack with a layer of HfO₂, less this stack's. The learned potential is poor for open 4f shells, so it melted Y in place of Dy, and only the DFT relaxation tells the two apart. There Dy is trivalent, with its 4f electrons held in the core, so their levels are left out of the gap.", "check_against_measurements": "This method missed its check: for six elements, differences between mean shifts were 0.32 V off, where 0.25 was allowed and predicting no change gives 0.44. That supports a large change's direction, and not its size. The other quantities are unchecked. No measured shift was compared for Ce. Measured with Dy alone, in other stacks: about −0.25 V from a 1 nm cap, of which an unknown share reached the interface (Van Elshocht et al., Journal of Vacuum Science and Technology B 27, 209, 2009).", "limits": "There is no silicon channel, gate metal or fixed charge, and the layer was put at the interface by hand. The potentials have no explicit long-range electrostatics. PET-MAD's energies favour large dipoles more than r²SCAN's do, so it probably exaggerates differences between layers. The slab's free faces can set its gap. The melt's height is fixed by an assumed volume for each oxide, which the added thickness mostly repeats.", "note": "This is one small glass. Its step scatters from glass to glass by 0.6 to 1.2 V, depending on the layer, so only the mean of many is a prediction. A state's shares are as our DFT code divides it among the atoms, and another division would give other shares.", "caution": "Some of these results are doubtful; see the notes after them.", "zero_of_the_shifts": "The blank only adds HfO₂ to HfO₂, which should shift nothing, yet its vacuum step lies 0.26 ± 0.05 V from that of the stack with no layer, for an unknown cause. So the zero of these shifts is unsure by about that much, and those from the blank were mostly more negative than the measured ones.", "threshold_shift_of_all_cells_V": {"mean": -0.391, "standard_error": 0.057, "cells": 126, "mean_from_the_stack_with_no_layer": -0.13}, "r2SCAN": {"vacuum_step_hafnia_less_silica_eV": -0.729, "slab_gap_eV": 1.448, "highest_filled_state_shares": {"O": 0.95, "Si": 0.0, "Hf": 0.04, "Dy": 0.0, "Ce": 0.01}, "lowest_empty_state_shares": {"O": 0.03, "Si": 0.0, "Hf": 0.0, "Dy": 0.0, "Ce": 0.97}, "threshold_shift_V": -1.112, "largest_force_left_eV_per_angstrom": 0.356, "dopants": {"Ce": {"effective_coordination_number": 4.78, "oxygen_bond_angstrom": 2.206, "share_of_its_oxygens_on_Si": 0.38, "share_of_its_oxygens_on_Hf": 0.62}, "Dy": {"effective_coordination_number": 5.01, "oxygen_bond_angstrom": 2.237, "share_of_its_oxygens_on_Si": 0.56, "share_of_its_oxygens_on_Hf": 0.67}}, "Si_O_Si_bridges": 39, "oxygens_on_one_Si": 18, "O_O_bonds": 0}, "structure_from_the_learned_potentials": {"cell_angstrom": [10.5, 10.5, 30.0], "elements": "O Si O Si O O Si Si O Si O Si O O O O Si O O O O Si Si O O O Si O O O O O Si O O O O Si O O O O Si O O Si Si Si O O O Si O O Si O O O O O O Si Si O O O O O Si Si Si Si O Hf O O Hf O O O Hf Hf O O O Hf O Hf O Hf O O Hf O O O O Hf O O O O O Hf Hf O O Hf Hf O O Hf Hf O Hf O O Hf O O O O O O O O Hf O Hf O Hf O O O O O O Hf O O O Hf Hf Hf O Dy O Ce O O O Ce Dy Ce O Ce O O O O Ce O Ce O O O O", "tags": "00111000011111000101011110011001010101110110101111110011011000000000001111222222211212111121222212111111212122222222212111122221112212121111211111111111111111111111111", "positions_angstrom": [[10.264, 2.8, 5.62], [2.263, 7.018, 7.164], [4.367, 7.27, 20.551], [5.846, 9.675, 14.965], [4.123, 8.729, 10.132], [3.798, 2.827, 8.409], [10.419, 5.594, 7.66], [8.931, 3.667, 6.129], [3.517, 6.931, 6.161], [6.27, 0.508, 12.33], [6.19, 2.588, 9.809], [4.544, 2.43, 9.816], [7.746, 4.132, 11.438], [0.451, 9.521, 18.15], [2.628, 7.058, 8.745], [5.298, 7.05, 7.985], [6.586, 6.3, 8.577], [7.955, 2.676, 16.791], [7.691, 7.498, 8.642], [8.88, 6.507, 10.778], [1.378, 5.684, 6.981], [9.042, 2.404, 15.553], [3.137, 8.171, 15.125], [8.927, 2.387, 9.977], [0.808, 0.263, 11.259], [4.754, 1.205, 6.468], [3.985, 2.627, 6.805], [6.167, 10.016, 11.048], [10.132, 7.99, 16.278], [5.816, 10.239, 8.439], [1.142, 0.468, 6.25], [2.309, 8.71, 16.423], [9.658, 3.0, 8.69], [2.712, 2.38, 13.299], [2.437, 2.69, 6.256], [2.99, 6.488, 11.316], [10.167, 6.987, 8.436], [7.494, 5.74, 11.319], [4.009, 3.227, 11.112], [4.818, 1.213, 12.624], [7.506, 3.908, 5.342], [1.534, 8.395, 10.734], [5.055, 10.028, 9.89], [3.308, 9.922, 7.56], [7.374, 1.623, 11.97], [5.055, 7.336, 6.398], [0.57, 9.627, 10.165], [9.067, 7.527, 9.501], [6.394, 5.846, 10.106], [6.02, 0.354, 16.066], [9.568, 8.961, 10.063], [9.97, 6.529, 15.621], [1.452, 8.335, 6.656], [1.031, 9.946, 8.657], [2.929, 7.63, 10.212], [4.129, 0.858, 10.035], [5.306, 8.948, 6.174], [0.776, 5.778, 16.312], [6.608, 10.145, 13.614], [5.923, 6.235, 5.532], [10.247, 4.506, 8.842], [1.723, 9.815, 7.235], [6.281, 4.722, 6.104], [6.855, 5.044, 7.593], [4.933, 3.802, 6.176], [8.547, 2.899, 7.512], [9.44, 5.187, 6.439], [0.447, 2.175, 8.105], [0.943, 2.064, 6.535], [4.836, 10.209, 7.133], [4.179, 2.77, 12.692], [7.531, 2.685, 10.766], [10.141, 7.12, 19.045], [1.107, 7.513, 17.66], [0.607, 6.412, 24.594], [0.602, 8.854, 24.656], [9.357, 2.466, 24.233], [2.353, 6.462, 22.635], [4.102, 6.411, 24.592], [2.354, 1.214, 22.651], [2.353, 7.708, 24.224], [2.051, 1.329, 20.5], [5.485, 4.317, 18.59], [9.353, 9.186, 22.842], [5.124, 7.566, 17.846], [5.856, 2.466, 24.233], [3.984, 10.298, 20.909], [7.116, 7.478, 17.064], [2.182, 8.117, 19.518], [2.537, 6.29, 20.408], [5.85, 6.466, 22.635], [9.118, 1.043, 18.889], [0.606, 5.049, 23.117], [2.354, 3.932, 22.836], [7.605, 8.854, 24.657], [0.604, 3.611, 24.652], [7.833, 0.093, 21.044], [9.354, 7.71, 24.226], [9.088, 4.069, 19.544], [6.032, 9.137, 19.882], [8.303, 7.821, 20.834], [2.01, 1.557, 18.516], [4.281, 2.204, 20.192], [5.515, 3.754, 20.465], [4.104, 10.301, 23.133], [0.664, 10.387, 20.954], [9.357, 6.462, 22.639], [7.65, 0.593, 17.305], [7.605, 10.302, 23.136], [5.856, 3.937, 22.838], [7.605, 1.169, 24.61], [2.355, 2.464, 24.234], [0.604, 10.301, 23.134], [9.358, 3.932, 22.834], [7.608, 5.048, 23.115], [0.608, 1.167, 24.61], [4.102, 8.852, 24.654], [9.16, 2.199, 20.524], [4.105, 1.166, 24.609], [2.645, 5.932, 18.397], [3.96, 4.882, 21.05], [10.012, 6.477, 14.004], [7.1, 2.543, 20.7], [5.855, 9.19, 22.846], [7.608, 3.611, 24.648], [5.855, 1.218, 22.651], [5.853, 7.708, 24.224], [2.656, 1.513, 15.935], [9.296, 5.942, 20.404], [3.911, 10.349, 17.973], [4.104, 5.048, 23.117], [2.353, 9.187, 22.843], [7.285, 5.274, 21.058], [9.355, 1.213, 22.652], [3.654, 6.686, 15.512], [7.602, 6.414, 24.588], [0.114, 2.737, 15.92], [4.074, 8.856, 19.249], [0.689, 5.493, 20.992], [6.214, 1.252, 18.572], [4.104, 3.609, 24.65], [5.94, 0.644, 20.467], [4.326, 5.72, 17.157], [6.407, 7.209, 20.571], [6.578, 8.322, 15.392], [7.633, 4.474, 17.876], [6.169, 5.524, 16.33], [2.215, 0.156, 12.978], [7.05, 6.227, 12.745], [9.076, 0.764, 15.787], [0.61, 2.579, 20.809], [1.176, 6.576, 12.611], [6.875, 4.763, 14.282], [1.947, 3.733, 15.219], [0.918, 0.164, 14.343], [4.096, 1.825, 17.598], [8.464, 3.268, 14.354], [5.092, 3.724, 13.569], [4.251, 9.334, 14.692], [2.216, 8.182, 13.765], [0.947, 0.441, 16.659], [7.366, 6.464, 18.875], [9.46, 9.354, 19.76], [8.539, 5.971, 16.24], [1.797, 4.898, 13.468], [3.605, 3.904, 16.542], [7.956, 9.174, 17.842]]}, "structure_after_r2SCAN": {"cell_angstrom": [10.5, 10.5, 30.0], "elements": "O Si O Si O O Si Si O Si O Si O O O O Si O O O O Si Si O O O Si O O O O O Si O O O O Si O O O O Si O O Si Si Si O O O Si O O Si O O O O O O Si Si O O O O O Si Si Si Si O Hf O O Hf O O O Hf Hf O O O Hf O Hf O Hf O O Hf O O O O Hf O O O O O Hf Hf O O Hf Hf O O Hf Hf O Hf O O Hf O O O O O O O O Hf O Hf O Hf O O O O O O Hf O O O Hf Hf Hf O Dy O Ce O O O Ce Dy Ce O Ce O O O O Ce O Ce O O O O", "tags": "00111000011111000101011110011001010101110110101111110011011000000000001111222222211212111121222212111111212122222222212111122221112212121111211111111111111111111111111", "positions_angstrom": [[10.264, 2.8, 5.62], [2.263, 7.018, 7.164], [4.213, 7.496, 20.584], [5.816, 9.786, 15.035], [4.112, 8.764, 10.112], [3.798, 2.827, 8.409], [10.419, 5.594, 7.66], [8.931, 3.667, 6.129], [3.517, 6.931, 6.161], [6.256, 0.508, 12.348], [6.218, 2.554, 9.755], [4.574, 2.443, 9.805], [7.755, 4.116, 11.36], [0.264, 9.594, 17.989], [2.628, 7.058, 8.745], [5.298, 7.05, 7.985], [6.586, 6.3, 8.577], [7.888, 2.77, 16.605], [7.691, 7.498, 8.642], [8.845, 6.501, 10.771], [1.378, 5.684, 6.981], [9.058, 2.459, 15.464], [3.088, 8.346, 15.135], [8.947, 2.348, 9.968], [0.804, 0.264, 11.232], [4.754, 1.205, 6.468], [3.985, 2.627, 6.805], [6.142, 10.01, 11.073], [9.618, 7.765, 16.346], [5.816, 10.239, 8.439], [1.142, 0.468, 6.25], [2.042, 8.842, 16.286], [9.658, 3.0, 8.69], [2.71, 2.459, 13.242], [2.437, 2.69, 6.256], [3.056, 6.52, 11.304], [10.167, 6.987, 8.436], [7.475, 5.718, 11.324], [4.097, 3.262, 11.114], [4.806, 1.231, 12.631], [7.506, 3.908, 5.342], [1.544, 8.391, 10.72], [5.062, 10.049, 9.89], [3.308, 9.922, 7.56], [7.358, 1.612, 11.951], [5.055, 7.336, 6.398], [0.564, 9.612, 10.156], [9.06, 7.515, 9.506], [6.371, 5.863, 10.112], [5.999, 0.548, 16.035], [9.57, 8.947, 10.066], [9.95, 6.356, 15.575], [1.452, 8.335, 6.656], [1.031, 9.946, 8.657], [2.946, 7.652, 10.193], [4.133, 0.878, 10.042], [5.306, 8.948, 6.174], [0.834, 5.917, 16.312], [6.576, 10.154, 13.643], [5.923, 6.235, 5.532], [10.247, 4.506, 8.842], [1.723, 9.815, 7.235], [6.281, 4.722, 6.104], [6.855, 5.044, 7.593], [4.933, 3.802, 6.176], [8.547, 2.899, 7.512], [9.44, 5.187, 6.439], [0.447, 2.175, 8.105], [0.943, 2.064, 6.535], [4.836, 10.209, 7.133], [4.213, 2.806, 12.698], [7.542, 2.657, 10.736], [10.153, 7.285, 19.093], [1.034, 7.619, 17.674], [0.469, 6.65, 24.553], [0.464, 9.092, 24.615], [9.218, 2.704, 24.192], [2.214, 6.7, 22.595], [3.964, 6.649, 24.552], [2.216, 1.452, 22.611], [2.214, 7.946, 24.184], [1.966, 1.579, 20.477], [5.456, 4.632, 18.669], [9.215, 9.424, 22.802], [5.302, 7.53, 18.237], [5.717, 2.704, 24.192], [3.799, 10.56, 20.859], [7.561, 7.476, 16.892], [2.026, 8.336, 19.485], [2.411, 6.488, 20.404], [5.712, 6.704, 22.594], [9.04, 1.213, 18.834], [0.468, 5.287, 23.076], [2.215, 4.17, 22.795], [7.466, 9.092, 24.617], [0.466, 3.849, 24.611], [7.762, 0.336, 20.984], [9.215, 7.948, 24.185], [9.017, 4.185, 19.548], [5.888, 9.406, 19.918], [8.121, 7.981, 20.674], [1.984, 1.594, 18.469], [4.237, 2.406, 20.099], [5.43, 3.997, 20.515], [3.966, 10.539, 23.093], [0.518, 10.652, 20.897], [9.218, 6.7, 22.598], [7.642, 0.696, 17.304], [7.467, 10.54, 23.095], [5.717, 4.175, 22.798], [7.467, 1.407, 24.57], [2.216, 2.702, 24.193], [0.466, 10.539, 23.093], [9.219, 4.17, 22.793], [7.469, 5.286, 23.074], [0.469, 1.405, 24.569], [3.964, 9.09, 24.613], [9.077, 2.323, 20.524], [3.967, 1.404, 24.568], [2.596, 6.196, 18.358], [3.802, 5.069, 20.995], [10.112, 6.436, 13.976], [7.012, 2.753, 20.618], [5.717, 9.428, 22.805], [7.469, 3.849, 24.607], [5.716, 1.456, 22.611], [5.715, 7.946, 24.184], [2.677, 1.725, 15.902], [9.153, 6.081, 20.34], [3.895, 10.367, 17.851], [3.965, 5.286, 23.076], [2.215, 9.425, 22.802], [7.104, 5.486, 20.953], [9.217, 1.451, 22.612], [3.703, 6.956, 15.639], [7.464, 6.652, 24.548], [0.105, 2.859, 15.883], [3.898, 9.12, 19.387], [0.568, 5.676, 20.969], [6.195, 1.448, 18.51], [3.965, 3.847, 24.609], [5.857, 0.888, 20.441], [4.411, 5.946, 17.24], [6.249, 7.37, 20.149], [6.555, 8.477, 15.56], [7.537, 4.422, 17.926], [6.229, 5.716, 16.34], [2.208, 0.263, 12.932], [7.073, 6.138, 12.785], [9.119, 0.827, 15.81], [0.52, 2.801, 20.732], [1.3, 6.622, 12.629], [6.95, 4.7, 14.358], [2.051, 3.812, 15.269], [0.96, 0.3, 14.336], [4.131, 1.88, 17.532], [8.522, 3.17, 14.155], [5.109, 3.698, 13.649], [4.211, 9.506, 14.776], [2.275, 8.311, 13.707], [0.914, 0.573, 16.664], [7.682, 6.503, 18.676], [9.369, 9.489, 19.771], [8.612, 5.536, 16.027], [2.101, 5.075, 13.593], [3.662, 4.066, 16.637], [7.907, 9.296, 17.893]]}, "notes_on_the_results": {"known_limit": "Where our DFT code holds a lanthanide's 4f shell in the core, it uses pslibrary's PAW files with an added f projector. That projector was set by agreement with VASP, so a repeat in VASP isn't wholly independent. "}, "run_times": ["melt and quench of 2 cells with the learned potential PET-MAD, 64 runs (167 atoms): 2,269 to 6,037 s each on 4 vCPUs (AMD EPYC, Intel Xeon).", "r²SCAN relaxation in our DFT code, 127 runs (167 atoms): 453 to 4,989 s each on 16 vCPUs (AMD EPYC, Intel Xeon).", "HSE06 single point in our DFT code, 4 runs (167 atoms): 740 to 1,771 s each on 16 vCPUs (Intel Xeon).", "r²SCAN relaxation in our DFT code, with no result as it passed its time limit: 21,604 s on 16 vCPUs (Intel Xeon)."]}